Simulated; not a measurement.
{"step": "HF* → F* + H*", "covered_by": "F*, 14 in the cell, or 13.9 a nm²", "face": "Rh(111)", "about": "Part of a network of reactions for the thermal atomic layer deposition of Rh on itself. The slab was cut from the crystal at rev-vdW-DF2's lattice (a = 3.811 Å), and is 6.6 Å thick, with its lowest 50% of atoms held. In rev-vdW-DF2's tests of this slab with Cl, CO and an adatom, a finer k-mesh than the energies' moved an energy of adsorption by up to 0.01 eV (0.6%), a wider cell (where the site was the same) by 0.04 eV (2.1%), and more held layers by 0.06 eV (3.0%), where the percentages are of those energies' mean size. The clean slab has no moment in rev-vdW-DF2, but r²SCAN+rVV10 has a magnetic state that is 3 meV an atom lower, which isn't used.", "method": "Plane-wave PAW DFT in our DFT code. rev-vdW-DF2 made the structures and vibrations, from starts that learned potentials proposed, and r²SCAN+rVV10, optB88-vdW and RPBE are single points on those structures. optB88-vdW is close kin to rev-vdW-DF2, so their agreement shows little. RPBE has no dispersion, so it binds large fragments too weakly, to the slab and to each other. A star marks what is adsorbed. Energies are electronic, with no zero-point energy unless they say so. PET-MAD ran with D3 dispersion. The slab is Rh64, with its lowest 32 atoms held, in a cell of 1.01 nm² by 22.5 Å, with a dipole correction. Its k-mesh is 2×2 shifted for structures and 3×3 shifted for energies, which are extrapolated from a Gaussian smearing of 0.2 eV. Each energy had a search for lower electronic states. rev-vdW-DF2's also tested for a magnet, and the other methods have spin only where it found one. In a bond or a structure the slab's atoms are marked (s) and the layer's (l), and z is from the slab's highest atom under the layer alone. Atoms count as bonded within 1.22 times the sum of their covalent radii plus 0.1 Å, and hollows of different stacking aren't told apart. Wavenumbers are with the slab held still, so by the reduced mass the stretch of a bond to one of its atoms is too low, by up to about half where that atom is much the lighter. The layer is held still too, so the stretch of a heavy atom's bond to one of its light atoms can be several times too low. The layer's copies are spectators, and whatever the equation names is added to them. Every structure has that same count, which stay whole on the slab but are arranged anew, and its energy is taken against the layer alone, as its own search arranged it, which needn't be the lowest way. What is added can squeeze the spectators into the rest of a small cell, which can cost more than on a wide face at this coverage. Only a metal atom that is added, bare or in a complex, may bond to spectators, and not if one of its ligands is their like. Any other bond to one counts as another species, and so as another step. Whether such a layer would form, or last at a process's temperature, isn't tested here. Each reactant and product is at its lowest found, in a cell of its own with the whole layer.", "the_layer_alone_in_rev-vdW-DF2": {"copies_by_their_bonds": {"F to 1 Rh": 5, "F to 2 Rh": 5, "F to 3 Rh": 4}}, "search": "The learned potential PET-MAD began 18 scans and 40 guesses with the bonds half made, tried tops in 64 further arrangements of the spectators, and refined the lowest. DFT tried 2 of its lowest paths, and a lower one may exist. Moves between sites, of the spectators too, are taken to be faster than the step.", "known_errors": ["Against 15 barriers of small molecules on Ru, Rh, Ir and NiAl, derived from measurements (three are those of functionals that match molecular beams, one of them RPBE), the mean absolute error was 0.41 eV (46% of the mean size) in rev-vdW-DF2, 0.50 (55%) in r²SCAN+rVV10, 0.35 (39%) in optB88-vdW and 0.16 (18%) in RPBE. On average rev-vdW-DF2 put the 7 from the gas 0.56 eV (77%) too low, the 5 splittings on the surface 0.29 eV (31%) too low and the 3 recombinations 0.28 eV (22%) too high. In rev-vdW-DF2, 29 differences between them of over 0.2 eV (0.87 on average) were 58% off, and 86% had the right sign. So rev-vdW-DF2 missed our pass mark (0.2 eV and 25%, with differences under 50% off and 85% right in sign). RPBE met it. Trends between faces are barely tested. No measured case had a halogen, a precursor or a large ligand, or was on Mo or a silicide.", "That check is of clean faces. Among spectators only two values were checked, water's binding among O on Ru and CO's barrier to burning among O on Rh (with 0.44 of a layer, against the measured 0.5), and the mean absolute error was 0.18 eV (20% of the mean size) in rev-vdW-DF2, 0.33 (37%) in r²SCAN+rVV10, 0.18 (21%) in optB88-vdW and 0.27 (30%) in RPBE. These are too few for a pass.", "A lower arrangement may exist. A fragment that is no step's reactant has seldom had such a start.", "Of 161 random states and tops on covered faces, a search twice as long from another seed found one lower by over 0.1 eV for 29 (18%), by 1.12 eV at most, and only a higher one for 25. It found one for 1 of the 2 that had none.", "In 14 random cases with no spin in the narrower cells, VASP's r²SCAN+rVV10 gave the saddles' heights over their two ends within 0.008 eV of this program's on average (1.0% of their mean size), and 0.04 eV at worst."], "outcome": "The top is a saddle that was converged on DFT's forces, with a negative curvature along its mode. DFT relaxations from its two sides gave the structures before and after it. Those could stop at 0.05 eV/Å, so either may be a shelf and no true minimum.", "top_above_the_reactants_eV": {"covered": {"r²SCAN+rVV10": 2.1, "optB88-vdW": 2.46, "RPBE": 3.28}, "clean": {"rev-vdW-DF2": 0.57, "r²SCAN+rVV10": 0.51, "optB88-vdW": 0.59, "RPBE": 0.82}}, "top_above_the_free_molecule_eV": {"covered": {"RPBE": 3.27, "signs": "agree"}, "clean": {"rev-vdW-DF2": 0.38, "r²SCAN+rVV10": 0.26, "optB88-vdW": 0.38, "RPBE": 0.77}}, "top_above_the_products_eV": {"covered": {"rev-vdW-DF2": -0.07, "r²SCAN+rVV10": 0.01, "optB88-vdW": -0.11, "RPBE": 0.0, "range": "0.12 eV, of values near zero (0.12 eV without RPBE)"}, "clean": {"rev-vdW-DF2": 0.78, "r²SCAN+rVV10": 0.97, "optB88-vdW": 0.79, "RPBE": 0.68}}, "reaction_energy_eV": {"covered": {"r²SCAN+rVV10": 2.1, "optB88-vdW": 2.57, "RPBE": 3.28, "signs": "agree"}, "clean": {"rev-vdW-DF2": -0.21, "r²SCAN+rVV10": -0.47, "optB88-vdW": -0.2, "RPBE": 0.13}}, "rise_of_the_top_from_the_clean_face_eV": {"r²SCAN+rVV10": 1.6, "optB88-vdW": 1.88, "RPBE": 2.5, "signs": "agree"}, "rates": {"about": "By transition-state theory, at kT/h over the highest in free energy of the top and the two sides, with no tunnelling, diffusion or count of equivalent paths. Where two fragments meet, a constant is per site, and is to be multiplied by both coverages. The adsorbate's atoms vibrate harmonically on a rigid slab, with imaginary modes and those under 50 cm⁻¹ raised to that, which understates the entropy of what is loosely bound. They leave out the layer's own vibrations and the entropy of its arrangements.", "°C": [200, 300, 400], "forward": {"rev-vdW-DF2_zero_point_change_to_the_top_eV": -0.09, "rev-vdW-DF2_prefactor_over_the_top_at_300_°C_per_s": "7.0e+10", "log10_rate_constant_per_s": {"rev-vdW-DF2": [-14.1, -9.7, -6.6], "r²SCAN+rVV10": [-10.5, -6.8, -4.3], "optB88-vdW": [-14.9, -10.4, -7.1], "RPBE": [-23.0, -17.2, -13.1], "range": [12.5, 10.4, 8.8], "range_without_RPBE": [4.4, 3.6, 2.8]}}, "backward": {"rev-vdW-DF2_zero_point_change_to_the_top_eV": 0.02, "rev-vdW-DF2_prefactor_over_the_top_at_300_°C_per_s": "5.1e+12", "log10_rate_constant_per_s": {"rev-vdW-DF2": [13.0, 13.1, 13.1], "r²SCAN+rVV10": [12.4, 12.5, 12.5], "optB88-vdW": [13.0, 13.1, 13.1], "RPBE": [12.5, 12.5, 12.6], "range": [0.6, 0.6, 0.6], "range_without_RPBE": [0.6, 0.6, 0.6]}}, "from_the_gas": {"about": "Of an ideal gas that is trapped at every collision, and then either leaves or takes this step, on 15 sites a nm². It assumes a free way to where the path begins, which may be a ready hole in the layer, so the real chance may be orders of magnitude lower.", "collisions_per_site_and_s_at_10_Pa": [18000.0, 16000.0, 15000.0], "log10_chance_per_collision_if_the_way_in_is_free": {"rev-vdW-DF2": [-26.5, -22.3, -19.3], "r²SCAN+rVV10": [-22.2, -18.9, -16.4], "optB88-vdW": [-27.0, -22.7, -19.6], "RPBE": [-37.2, -31.2, -26.9], "range": [15.0, 12.3, 10.5], "range_without_RPBE": [4.8, 3.8, 3.2]}}}, "in_rev-vdW-DF2": {"apart": {"HF*": "it lies clear of the slab", "F*": "F to 2 Rh", "H*": "H to 4 Rh"}, "along_the_path": {"before": {"eV_against_the_top_on_the_structures_mesh": -1.76, "parting_F1–H2_Å": 0.94, "bonded": "it lies clear of the slab"}, "top": {"eV_against_the_top_on_the_structures_mesh": 0.0, "parting_F1–H2_Å": 1.63, "bonded": "F to 1 Rh; H to 1 Rh"}, "after": {"eV_against_the_top_on_the_structures_mesh": -0.3, "parting_F1–H2_Å": 2.7, "bonded": "F to 2 Rh; H to 2 Rh"}}, "at_the_top": {"bonds_to_the_slab_Å": {"F1–Rh(s)": [1.97], "H2–Rh(s)": [1.64]}, "bader_charge_e": -0.31, "bader_charges_e": {"F1": -0.49, "H2": 0.17}, "work_function_eV": {"the_layer_alone": 8.38, "with_it": 8.18}, "wavenumbers_cm-1": "167i 237 410 437 757 1312", "to_the_nearest_spectators_Å": ["H2–F(l) 2.46", "F1–F(l) 2.48", "F1–F(l) 2.52"]}}, "notes": ["Where a top lies below the reactants or the products, the barrier is only the rise to the higher of those."], "doubts": ["Some of these results are doubtful; see the notes after them."], "notes_on_the_results": {"doubts": ["In rev-vdW-DF2 1 of 6 starts of HF* didn't stay as they were. The lowest of those became F* + H*, 0.40 eV above the given state, which may be short-lived.", "H* has an atom of H sunk below the slab's outer ones, and lies 0.04 eV in rev-vdW-DF2 under its lowest pose without that. Sites under a face weren't sought, so another face's or fragment's may have been missed."]}, "run_times": ["a search for a fragment's layers with the learned potential PET-MAD (88 atoms): 1,709 s on 16 vCPUs (AMD EPYC).", "anneals by molecular dynamics, and relaxations with a learned potential, and not DFT (78 atoms): 141 s on one shared H100.", "relaxations with a learned potential, and not DFT (78 atoms): 2 s on one shared H100.", "rev-vdW-DF2 relaxation of a slab in our DFT code, 4 runs (78 atoms): 59 to 111 s each on 16 vCPUs (AMD EPYC).", "rev-vdW-DF2 single point on a slab in our DFT code, with a search for lower electronic states, 3 runs (78 to 80 atoms): 27 to 291 s each on 16 vCPUs (AMD EPYC).", "a search for a fragment's poses with the learned potential PET-MAD (66 atoms): 95 s on 16 vCPUs (AMD EPYC).", "a search for a step's saddles with the learned potential PET-MAD, 2 runs (66 to 80 atoms): 404 to 934 s each on 16 vCPUs (AMD EPYC, Intel Xeon).", "a search for a fragment's poses among spectators with the learned potential PET-MAD (80 atoms): 221 s on 16 vCPUs (AMD EPYC).", "rev-vdW-DF2 search for a saddle and its ends in our DFT code, with the learned potential PET-MAD choosing the steps (80 atoms): 865 s on 16 vCPUs (AMD EPYC).", "r²SCAN+rVV10 single point on a slab in our DFT code, with a search for lower electronic states, 2 runs (78 to 80 atoms): 136 to 201 s each on 16 vCPUs (AMD EPYC).", "optB88-vdW single point on a slab in our DFT code, with a search for lower electronic states, 2 runs (78 to 80 atoms): 52 to 107 s each on 16 vCPUs (AMD EPYC, Intel Xeon).", "RPBE single point on a slab in our DFT code, with a search for lower electronic states, 2 runs (78 to 80 atoms): 30 to 113 s each on 16 vCPUs (AMD EPYC, Intel Xeon).", "rev-vdW-DF2 force constants of an adsorbate by finite differences in our DFT code (80 atoms): 251 s on 16 vCPUs (AMD EPYC)."]}